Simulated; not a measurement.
{"formula": "CoNb2O6", "space_group": "Pbcn", "property": "electric field gradients and quadrupole couplings", "method": {"name": "r²SCAN+U (U = 2.3 eV on Co)", "program": "dft", "known_error": "In our tests on 74 crystals, none a known magnet or with a U, 83 quadrupole couplings lay typically 10% from the measured ones, but small ones can be far off, and in four salts with nearly degenerate d orbitals Fe's Mössbauer splittings were mostly 1.6 to 3 times too large."}, "notes": ["The gradients are for atoms at rest. Vzz is the tensor's principal value of largest size. A coupling is the size of eQVzz/h, for the isotope's tabulated quadrupole moment Q (Stone, IAEA, INDC(NDS)-0833, 2021). A site's number counts its element's sites in the structure's order.", "The gradients are those of the magnetic state, whose order, uneven filling of the orbitals or slight distortion can give a site a gradient or an asymmetry that the structure's symmetry forbids. Where it makes a site's atoms differ, the largest is given. An NQR line leaves out the hyperfine field of that order, which would split it.", "The remaining notes are on the crystal's structure and ground state.", "In our tests on oxides, the gap in r²SCAN with a U missed measured ones by 0.5 eV on average, and was about as often too wide as too narrow.", "r²SCAN+U can choose the wrong magnetic order, or give one to a crystal that really has none."], "caution": "Some of these results are doubtful; see the notes after them.", "values": {"sites": {"Co": {"Vzz_1e21_V_per_m2": 9.26, "asymmetry": 0.45, "isotope": "59Co", "quadrupole_coupling_size_MHz": 94.1, "highest_NQR_line_MHz": 19.7}, "Nb": {"Vzz_1e21_V_per_m2": 7.33, "asymmetry": 0.28, "Vzz_axis": "at 44° to its shortest bond (to O)", "isotope": "93Nb", "quadrupole_coupling_size_MHz": 56.7, "highest_NQR_line_MHz": 9.39}, "O1": {"Vzz_1e21_V_per_m2": 1.72, "asymmetry": 0.91, "isotope": "17O", "quadrupole_coupling_size_MHz": 1.07, "highest_NQR_line_MHz": 0.286}, "O2": {"Vzz_1e21_V_per_m2": 2.91, "asymmetry": 0.88, "isotope": "17O", "quadrupole_coupling_size_MHz": 1.8, "highest_NQR_line_MHz": 0.486}, "O3": {"Vzz_1e21_V_per_m2": -3.25, "asymmetry": 0.61, "isotope": "17O", "quadrupole_coupling_size_MHz": 2.01, "highest_NQR_line_MHz": 0.568}}}, "structure": {"cell": {"a": 14.157, "b": 5.744, "c": 5.046}, "sites": [["Co", "4c", 0, 0.1588, 0.25], ["Nb", "8d", 0.1598, 0.3188, 0.7482], ["O", "8d", 0.0789, 0.1188, 0.907], ["O", "8d", 0.0958, 0.3947, 0.425], ["O", "8d", 0.2445, 0.3753, 0.0773]], "relaxed_in": "r²SCAN+U (U = 2.3 eV on Co)", "starting_structure": "a measured one from the Crystallography Open Database"}, "ground_state": {"method": "r²SCAN+U", "program": "dft", "energy_above_hull_meV_per_atom": 0, "magnetic_order": "ferromagnetic", "kind_of_order_is_decided_in_this_method": false}, "notes_on_the_results": {"notes": ["By Löwdin's projections, Nb's d orbitals hold 3.02 electrons, and dxy + dx²−y² − (dxz + dyz)/2 − dz² is +0.03, with z along the axis of Vzz. These counts move charge from anions to cations, so they compare only between sites with like neighbours, and to about 0.03 electron. A positive imbalance makes Vzz more positive, but uneven p orbitals, which aren't counted, often outweigh it.", "Where the asymmetry is near 1, Vzz's sign and axis say little.", "The remaining notes are on the crystal's structure and ground state.", "The magnetic order is undecided, since the lowest states are too close to rank with confidence.", "The gap depends on the order: in r²SCAN+U and on the same k-points, another state, with opposed spins and no net moment, has a gap that is 0.14 eV wider.", "The electrons with a U may settle in several states, and this is the lowest that a search found in this cell."]}, "run_times": {"this_property": ["r²SCAN+U single point with electric field gradients (36 atoms, 96 k-points, spin-polarised): 51 s on 16 vCPUs (AMD EPYC).", "r²SCAN+U single point (36 atoms, 96 k-points, spin-polarised): 61 s on 16 vCPUs (AMD EPYC).", "Together these used 30 vCPU-minutes."]}}